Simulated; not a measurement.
{"formula": "BaCu2BSe4", "space_group": "I-42m", "property": "orbital make-up of the electronic states", "method": {"name": "r²SCAN, with Löwdin's projections of the states", "program": "our DFT code", "known_error": "In our tests on 61 crystals, our DFT code and VASP agreed within 0.05 eV on a centre and 1 point on a share nine times in ten, but another choice of orbitals often changes a share by 10 to 60% of itself, and typically moves a centre by 0.1 eV, or by 0.3 for an early metal's d and 0.7 for a metal's p."}, "notes": ["Our DFT code projects the states on free atoms' orbitals, made orthogonal by Löwdin's method, and our own script averages over energy, so counts and shares are approximate.", "A shell's centre is the mean energy of the middle 80% of its filled states, over all its element's atoms, and its marks are the means around their 10% and 90% points. Its count includes its share of the bonds, so a formally empty shell has one too.", "Energies are from the Fermi level, and states are counted down to −12 eV, or −17 for Ba 5p, B 2p and Se 4p. A shell may have gaps between its marks, so its centre is a mean and needn't be a level. Weight in a distant band can pull a mark far out, and the centre too.", "Densities of states are of both spins, and are converged to about 5%, except beside narrow peaks and in dips. Those at the Fermi level are averaged over about 0.1 eV, so beside a steep edge they take in its tail.", "The rest of the states lies in shells that aren't named, such as most elements' outer s, or in no orbital, as between the atoms. Most metals' empty p shells aren't projected on, so their neighbours' counts and shares take in part of that weight.", "The empty d shell of Ba is projected on for the shares, and not for the counts.", "The d shell of Ba is wide enough to take in part of the neighbours' states, so its weight at the Fermi level can be too high.", "These states are calculated without spin–orbit coupling, which would split Ba 5p and Se 4p."], "values": {"filled_shells": {"Ba 5p": {"electrons_per_atom": 6.0, "centre_eV": -12.35, "lower_mark_eV": -13.5, "upper_mark_eV": -11.4}, "Cu 3d": {"electrons_per_atom": 9.7, "centre_eV": -2.08, "lower_mark_eV": -3.2, "upper_mark_eV": -1.1}, "B 2p": {"electrons_per_atom": 2.3, "centre_eV": null, "lower_mark_eV": null, "upper_mark_eV": -2.2}, "Se 4p": {"electrons_per_atom": 4.7, "centre_eV": -2.94, "lower_mark_eV": -5.8, "upper_mark_eV": -0.7}}, "states_at_the_fermi_level_per_eV_per_atom": 0.6, "mean_states_per_eV_per_atom_in_ranges_from_the_fermi_level": {"−1.5 to 0 eV": 0.7, "−0.3 to 0 eV": 0.45, "0 to 0.3 eV": 0.38, "0 to 1.5 eV": 0.083}, "shares_at_the_fermi_level_percent": {"Se 4p": 59, "Cu 3d": 32, "Ba 5d": 2, "B 2p": 2, "the rest": 5}, "states_at_the_fermi_level_per_eV_per_atom_of_its_element": {"Ba 5d": 0.1, "Cu 3d": 0.78, "B 2p": 0.076, "Se 4p": 0.71}}, "structure": {"cell": {"a": 6.494, "c": 8.193}, "sites": [["Ba", "2a", 0, 0, 0], ["Cu", "4d", 0, 0.5, 0.25], ["B", "2b", 0, 0, 0.5], ["Se", "8i", 0.1829, 0.1829, 0.3535]], "relaxed_in": "r²SCAN", "starting_structure": "a calculated one from the Alexandria database"}, "ground_state": {"method": "r²SCAN", "program": "our DFT code", "energy_above_hull_meV_per_atom": 70, "magnetic_order": "none"}, "notes_on_the_results": {"notes": ["Part of B 2p lies far down, among the s bands, which pull its lower mark down to −13.4 eV, and can pull its centre too, which comes out at −6.36 eV, so neither is given as a value.", "Within 1.5 eV of the Fermi level the density of states, per eV and atom and averaged over about 0.1 eV, is highest (1.69) at the lower end of that range. Within 1.5 eV of the Fermi level it is lowest (0.000) at +1.25 eV."]}, "run_times": {"this_property": ["Our DFT code, r²SCAN single point with density of states, 2 runs (8 atoms, 8×8×8 k-mesh, 14×14×14 k-mesh for the density of states): 33 to 34 s each on 16 vCPUs (AMD EPYC).", "Of these, the runs added for the analysis of the shells (methods run: r²SCAN) used 8.8 vCPU-minutes.", "Of these, the runs added for the analysis of the Fermi level (methods run: r²SCAN) used 9.1 vCPU-minutes.", "A calculation may also rest on runs that weren't added for it."]}}